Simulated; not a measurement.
{"subject": "A step of wet etching: the Si–O bond of Si(OSiH₃)₂(OH)–OSiH₃, attacked in water by F⁻, with 3 further water molecules", "context": "The cluster is a free molecule that stands for one site of SiO₂, with no lattice to hold it. The etchant is met in ammonium fluoride and buffered HF. Clusters and etchants are crossed systematically, so this needn't be a workable etch, and one step's rate isn't a film's etch rate.", "cluster_smiles": "O[Si:1](O[SiH3])(O[SiH3])[O:2][SiH3]", "etchant_smiles": "[F-:3]", "numbered_atoms": "1 is the centre, 2 leaves it, and 3 or an atom like it attacks. Protons on N, O, S and halogens are free to move, so the names are of the starting forms.", "total_charge": -1, "method": {"search": "A learned potential (OrbMol-v2), with a correction for the solvent that we fitted to DFT, searched at random for the complexes, intermediates and saddles, with protons passing directly or by way of the other molecules. It kept only paths on which the named etchant breaks the named bond, though a water may bind the centre too, and which leave the cluster's other bonds whole. So an attack by another of the molecules, on another bond or on a capping group may be faster. Most of that search ran on a quicker network that we taught to copy the potential, which then refined the lowest. All structures are closed shells, so no path by way of radicals, or of the solid's own electrons and holes, was searched.", "structures_and_vibrations": "B3LYP-D4 in PySCF, in a C-PCM continuum of water with SMD's radii (but at least 2 Å for metals), then converged the lowest candidates, followed each saddle downhill to both its ends by relaxations in short steps, and gave the vibrations, by differences of its forces. Its basis is def2-SVP on H to F, and def2-TZVP on heavier atoms without the main groups' f functions, with diffuse functions on N, chalcogens and halogens. Every structure, vibration and energy here is from DFT or beyond. ", "energies": "Final energies are single points by PySCF, in the def2-TZVPD basis with density fitting, in SMD's continuum of water at 25 °C, with SMD18's radii for Br and I and at least 2 Å for each metal. Elements past Kr have def2's scalar-relativistic core potentials, and there is no other relativity, no spin–orbit coupling and no counterpoise correction. The second continuum is C-PCM, with 1.2 times the van der Waals radii (1.32 Å for H, and at least 2.4 Å for metals) and no surface tensions. The values in a vacuum are on the same structures. There most ions with two or more negative charges don't bind their last electrons, which only the basis holds in. CCSD(T) is a composite estimate of its basis limit in a vacuum, with ωB97M-V's solvation energy added: Hartree–Fock in quadruple zeta, MP2's correlation extrapolated from triple and quadruple zeta (both by PySCF), and Psi4's DLPNO-CCSD(T) less its local MP2 in triple zeta, with its normal cut-offs, but for a tight one on pairs and looser ones on triples. The bases are jun-cc-pV(n+d)Z for H, B to F and Al to Cl, cc-pwCVnZ for the d block, and aug-cc-pwCVnZ less its highest diffuse shell for the heavier p block, with core potentials from Cu on. The d block's outer cores and the heavier p block's d shells are correlated, and other cores are frozen. On 14 small reactions of ours, the local approximation was 0.014 eV (0.6% of their mean size) from canonical CCSD(T) on average, and at most 0.04 eV (3%), and bound every complex a little too weakly.", "charges_and_bond_orders": "Charges, Wiberg's bond orders (both in intrinsic atomic orbitals) and frontier levels are ωB97M-V's in SMD. Atoms are numbered by their lines in that point's own structure, and angles are in degrees.", "free_energies": "A free energy adds to each method's energy the zero-point and thermal terms of a rigid rotor and harmonic oscillator, with Grimme's free-rotor entropy for soft modes, at 1 mol/L. Each state is the lowest arrangement that was found for it, with no symmetry number or entropy of conformers, so values are for one bond. Changes of conformer and of hydrogen bonds, the moves of protons away from an intermediate's centre or within the reactants' and products' complexes, and a metal's uptake of water are all taken to be fast.", "barriers_and_rates": "The barrier is the largest rise in free energy along the path, from the separate reactants, their complex, or any intermediate that is reached before that rise's top. B3LYP-D4, with estimated thermal terms, judges which minima off the path are so reached. But where such a minimum seemed deep enough to raise the barrier, and its way in lay within about 30 kJ/mol of that top, ωB97M-V at 25 °C settles it for all methods. Every method's barrier is along the path that is lowest by ωB97M-V, which needn't be its own lowest. Rates are Eyring's, with no tunnelling or recrossing. The continuum is that of pure water at 25 °C at every temperature, which is a rough stand-in for a hot or concentrated bath, and its own entropy is counted in the energy. Bringing molecules together costs a gas's entropy here, so a barrier from the separate reactants probably grows too fast with temperature, by roughly 15 kJ/mol in 100 K, and these rates give no reliable activation energy."}, "known_errors": "These calculations missed their check against measurements, in every method. On 31 measured rates of molecules in water, ωB97M-V's barriers are 13 kJ/mol (17%) off on average, which is over a hundredfold in rate. It orders 49 of 53 clearly different pairs of molecules' rates rightly, but its differences are about as far off as the measured ones are large. Against 19 etch rates of Si, Ge and their compounds, each taken as one site's barrier, it's 27 kJ/mol (30%) off, and orders only 16 of 21 clear pairs rightly, so it doesn't predict selectivities. Its 22 activation energies are 30 kJ/mol (51%) too low on average. No molecule tested an oxidation, fluoride's attack on Si, or any bond of Si or Ge but Si–O, and nothing tested HfO₂, ZrO₂, a low-k film or any III–V compound but AlN. For Si–O bonds, ωB97M-V's barriers are 13 kJ/mol (19%) too high on average for four methylsiloxanes with H₃O⁺ and OH⁻, but 30 (30%) too low against six etch rates of silica. In our own tests, three new searches in place of the one, with an earlier and less thorough way of following them up, moved 102 barriers by 4 kJ/mol (6%) on average, 13 of them by over 10, and by at most 26. Converging and vibrating the structures again in a triple-zeta basis on every atom moved 21 smaller cases' barriers by 1.2 kJ/mol (1.4%) on average, and by at most 4. The forces leave out the grid's response. Adding it, on a finer grid, moved 34 structures' free energies by 0.3 kJ/mol on average (0.4% of a typical barrier), and by at most 3.", "separate_reactants": {"about": "The zero of every level is the cluster alone at 1 mol/L, and the etchant together with its waters at 1 mol/L, each in the continuum.", "cluster": {"centre": "Si2", "centre's_charge": 1.96, "centre's_neighbours": [{"atoms": "Si2–O7", "group": "O(Si), which leaves", "length_ang": 1.622, "bond_order": 0.72, "charge": -1.02, "hydrogen_bonds_accepted": 0}, {"atoms": "Si2–O1", "group": "OH", "length_ang": 1.63, "bond_order": 0.76, "charge": -0.91, "hydrogen_bonds_accepted": 0, "angle_from_the_leaving_atom": 111}, {"atoms": "Si2–O3", "group": "O(Si)", "length_ang": 1.622, "bond_order": 0.72, "charge": -1.02, "hydrogen_bonds_accepted": 0, "angle_from_the_leaving_atom": 109}, {"atoms": "Si2–O5", "group": "O(Si)", "length_ang": 1.616, "bond_order": 0.73, "charge": -1.02, "hydrogen_bonds_accepted": 0, "angle_from_the_leaving_atom": 110}], "highest_filled_eV": -11.045, "lowest_empty_eV": 0.694}, "etchant_with_its_waters": {"molecules": "F⁻ + 3 H₂O", "highest_filled_eV": -11.043, "imaginary_modes_counted_as_real_per_cm": ["44i"]}}, "mechanism": "associative: the centre takes a new group, and the bond breaks afterwards", "lowest_path_found": [{"point": "the reactants' complex", "molecules": "Si₄H₁₀O₄ + F⁻ + 3 H₂O", "free_energy_at_25_C_kJ_per_mol": {"ωB97M-V": 20.8, "PBE0-D3(BJ)": 18.7, "r²SCAN-D4": 12.8, "LC-ωPBE-D3(BJ)": 24.6, "CCSD(T)": 26.8, "ωB97M-V in C-PCM": 19.9}, "energy_without_thermal_terms_by_ωB97M-V_kJ_per_mol": -55.2, "centre": "Si2", "centre's_charge": 1.93, "centre's_neighbours": [{"atoms": "Si2–O7", "group": "O(Si), which leaves", "length_ang": 1.624, "bond_order": 0.72, "charge": -1.01, "hydrogen_bonds_accepted": 0}, {"atoms": "Si2–O1", "group": "OH", "length_ang": 1.609, "bond_order": 0.83, "charge": -0.95, "hydrogen_bonds_accepted": 0, "angle_from_the_leaving_atom": 112}, {"atoms": "Si2–O3", "group": "O(Si)", "length_ang": 1.625, "bond_order": 0.72, "charge": -1.01, "hydrogen_bonds_accepted": 0, "angle_from_the_leaving_atom": 110}, {"atoms": "Si2–O5", "group": "O(Si)", "length_ang": 1.643, "bond_order": 0.68, "charge": -1.01, "hydrogen_bonds_accepted": 1, "angle_from_the_leaving_atom": 107}]}, {"point": "saddle 1", "what": "Between the two ends of its descents, Si2–F9 forms.", "unstable_mode_per_cm": "128i", "that_mode_mostly_changes": ["Si2–F9"], "free_energy_at_25_C_kJ_per_mol": {"ωB97M-V": 31.4, "PBE0-D3(BJ)": 43.5, "r²SCAN-D4": 29.8, "LC-ωPBE-D3(BJ)": 44.1, "CCSD(T)": 41.1, "ωB97M-V in C-PCM": 34.2}, "energy_without_thermal_terms_by_ωB97M-V_kJ_per_mol": -49.2, "centre": "Si2", "centre's_charge": 1.9, "centre's_neighbours": [{"atoms": "Si2–O7", "group": "O(Si), which leaves", "length_ang": 1.648, "bond_order": 0.69, "charge": -1.01, "hydrogen_bonds_accepted": 0}, {"atoms": "Si2–O1", "group": "OH", "length_ang": 1.653, "bond_order": 0.74, "charge": -0.91, "hydrogen_bonds_accepted": 0, "angle_from_the_leaving_atom": 121}, {"atoms": "Si2–O3", "group": "O(Si)", "length_ang": 1.645, "bond_order": 0.69, "charge": -1.02, "hydrogen_bonds_accepted": 0, "angle_from_the_leaving_atom": 116}, {"atoms": "Si2–O5", "group": "O(Si)", "length_ang": 1.681, "bond_order": 0.63, "charge": -1.04, "hydrogen_bonds_accepted": 0, "angle_from_the_leaving_atom": 98}, {"atoms": "Si2–F9", "group": "F", "length_ang": 2.125, "bond_order": 0.24, "charge": -0.64, "hydrogen_bonds_accepted": 2, "angle_from_the_leaving_atom": 83}]}, {"point": "intermediate 1", "what": "an adduct", "molecules": "Si₄H₁₀O₄F⁻ + 3 H₂O", "free_energy_at_25_C_kJ_per_mol": {"ωB97M-V": 22.8, "PBE0-D3(BJ)": 31.2, "r²SCAN-D4": 19.8, "LC-ωPBE-D3(BJ)": 33.2, "CCSD(T)": 28.5, "ωB97M-V in C-PCM": 19.7}, "energy_without_thermal_terms_by_ωB97M-V_kJ_per_mol": -62.1, "centre": "Si2", "centre's_charge": 1.89, "centre's_neighbours": [{"atoms": "Si2–O7", "group": "O(Si), which leaves", "length_ang": 1.76, "bond_order": 0.53, "charge": -1.01, "hydrogen_bonds_accepted": 1}, {"atoms": "Si2–O1", "group": "OH", "length_ang": 1.688, "bond_order": 0.67, "charge": -0.88, "hydrogen_bonds_accepted": 1, "angle_from_the_leaving_atom": 91}, {"atoms": "Si2–O3", "group": "O(Si)", "length_ang": 1.673, "bond_order": 0.66, "charge": -1.01, "hydrogen_bonds_accepted": 0, "angle_from_the_leaving_atom": 91}, {"atoms": "Si2–O5", "group": "O(Si)", "length_ang": 1.67, "bond_order": 0.67, "charge": -1.02, "hydrogen_bonds_accepted": 0, "angle_from_the_leaving_atom": 92}, {"atoms": "Si2–F9", "group": "F", "length_ang": 1.747, "bond_order": 0.46, "charge": -0.63, "hydrogen_bonds_accepted": 0, "angle_from_the_leaving_atom": 178}]}, {"point": "saddle 2", "what": "Between the two ends of its descents, Si2–O7 breaks.", "unstable_mode_per_cm": "168i", "that_mode_mostly_changes": ["Si2–O7"], "free_energy_at_25_C_kJ_per_mol": {"ωB97M-V": 73.8, "PBE0-D3(BJ)": 77.0, "r²SCAN-D4": 64.8, "LC-ωPBE-D3(BJ)": 84.8, "CCSD(T)": 82.0, "ωB97M-V in C-PCM": 66.9}, "energy_without_thermal_terms_by_ωB97M-V_kJ_per_mol": -10.1, "centre": "Si2", "centre's_charge": 1.95, "centre's_neighbours": [{"atoms": "Si2–O7", "group": "O(Si), which leaves", "length_ang": 2.392, "bond_order": 0.19, "charge": -1.03, "hydrogen_bonds_accepted": 2}, {"atoms": "Si2–O1", "group": "OH", "length_ang": 1.627, "bond_order": 0.79, "charge": -0.92, "hydrogen_bonds_accepted": 0, "angle_from_the_leaving_atom": 83}, {"atoms": "Si2–O3", "group": "O(Si)", "length_ang": 1.63, "bond_order": 0.7, "charge": -1.01, "hydrogen_bonds_accepted": 0, "angle_from_the_leaving_atom": 82}, {"atoms": "Si2–O5", "group": "O(Si)", "length_ang": 1.625, "bond_order": 0.72, "charge": -1.01, "hydrogen_bonds_accepted": 0, "angle_from_the_leaving_atom": 82}, {"atoms": "Si2–F9", "group": "F", "length_ang": 1.654, "bond_order": 0.56, "charge": -0.62, "hydrogen_bonds_accepted": 0, "angle_from_the_leaving_atom": 179}]}, {"point": "the products' complex", "molecules": "Si₃H₆O₃F⁻ + SiH₄O + 3 H₂O", "free_energy_at_25_C_kJ_per_mol": {"ωB97M-V": 31.3, "PBE0-D3(BJ)": 28.8, "r²SCAN-D4": 23.0, "LC-ωPBE-D3(BJ)": 37.1, "CCSD(T)": 33.3, "ωB97M-V in C-PCM": 30.3}, "energy_without_thermal_terms_by_ωB97M-V_kJ_per_mol": -41.6, "centre": "Si2", "centre's_charge": 1.94, "centre's_neighbours": [{"atoms": "Si2–O7", "group": "OH(Si), which leaves", "length_ang": 3.642, "bond_order": 0, "charge": -0.93, "hydrogen_bonds_accepted": 1}, {"atoms": "Si2–O1", "group": "O", "length_ang": 1.58, "bond_order": 0.93, "charge": -1.03, "hydrogen_bonds_accepted": 3}, {"atoms": "Si2–O3", "group": "O(Si)", "length_ang": 1.63, "bond_order": 0.71, "charge": -1.02, "hydrogen_bonds_accepted": 0}, {"atoms": "Si2–O5", "group": "O(Si)", "length_ang": 1.63, "bond_order": 0.71, "charge": -1.02, "hydrogen_bonds_accepted": 0}, {"atoms": "Si2–F9", "group": "F", "length_ang": 1.622, "bond_order": 0.6, "charge": -0.59, "hydrogen_bonds_accepted": 0}]}], "barrier": {"at_25_C_kJ_per_mol": {"ωB97M-V": 73.8, "PBE0-D3(BJ)": 77.0, "r²SCAN-D4": 64.8, "LC-ωPBE-D3(BJ)": 84.8, "CCSD(T)": 82.0, "ωB97M-V in C-PCM": 66.9}, "range_over_the_methods_kJ_per_mol": 20.0, "that_range_as_percent_of_ωB97M-V's_barrier": 27, "by_ωB97M-V_it_runs": "from the separate reactants to saddle 2", "its_parts_by_ωB97M-V_kJ_per_mol": {"energy_in_a_vacuum": -101.0, "the_continuum": 91.0, "zero_point_energy": 15.6, "thermal_enthalpy": -7.8, "minus_T_times_entropy": 76.1}, "the_same_rise_by_the_structures'_B3LYP-D4_kJ_per_mol": 85.9}, "rates": [{"celsius": 25, "barrier_by_ωB97M-V_kJ_per_mol": 73.8, "log10_of_the_rate_per_second_with_1_mol_per_L_of_etchant": {"ωB97M-V": -0.1, "PBE0-D3(BJ)": -0.7, "r²SCAN-D4": 1.4, "LC-ωPBE-D3(BJ)": -2.1, "CCSD(T)": -1.6, "ωB97M-V in C-PCM": 1.1}, "log10_of_the_dilute_rate_constant_from_the_separate_reactants_by_ωB97M-V_L_per_mol_s": -0.1}, {"celsius": 80, "barrier_by_ωB97M-V_kJ_per_mol": 86.7, "log10_of_the_rate_per_second_with_1_mol_per_L_of_etchant": {"ωB97M-V": 0.0, "PBE0-D3(BJ)": -0.4, "r²SCAN-D4": 1.4, "LC-ωPBE-D3(BJ)": -1.6, "CCSD(T)": -1.2, "ωB97M-V in C-PCM": 1.1}}], "net_reaction": {"about": "That bond's reaction with the neutral reagent, between separate molecules in the continuum with no explicit water, each at 1 mol/L but for water, which is pure. Against eight measured equilibria, ωB97M-V's net reactions are 28 kJ/mol (109%) too favourable for the four in which HF replaces a borate's OH, and 6 (47%) off on average for the rest. Against the NBS tables (Wagman et al., J. Phys. Chem. Ref. Data 11, Suppl. 2, 1982), ωB97M-V in SMD hydrates a lone HF 14 kJ/mol (43%) too weakly, and a water 4 kJ/mol (16%) too strongly, which by itself makes the side with HF too high.", "smiles": "F + O[Si](O[SiH3])(O[SiH3])O[SiH3] >> O[SiH3] + O[Si](F)(O[SiH3])O[SiH3]", "free_energy_at_25_C_kJ_per_mol": {"ωB97M-V": -27.0, "PBE0-D3(BJ)": -24.5, "r²SCAN-D4": -29.9, "LC-ωPBE-D3(BJ)": -22.6, "CCSD(T)": -26.2, "ωB97M-V in C-PCM": -24.2}, "energy_without_thermal_terms_by_ωB97M-V_kJ_per_mol": -20.9}, "starts_in_the_search": 9191, "series": ["Si–OSiH₃, with OH or OSiH₃ on the centre, in which what changes is the number of OSiH₃ groups on the centre", "Si(OSiH₃)₂R–OSiH₃, in which what changes is the group R on the centre", "Si(OH)–OSiH₃, with OSiH₃ or NHSiH₃ on the centre, in which what changes is the number of NHSiH₃ groups on the centre", "M(OSiH₃)₂(OH)–OSiH₃, in which what changes is the element M", "Si(OSiH₃)₂(OH)–OSiH₃ with each etchant"], "structures_ang": {"the separate cluster": ["O -2.136 1.673 -0.412", "Si -0.853 0.694 -0.181", "O -0.679 -0.334 -1.424", "Si -0.400 -1.881 -1.924", "O -1.164 -0.119 1.180", "Si -0.639 -0.753 2.608", "O 0.509 1.562 -0.025", "Si 2.131 1.660 -0.311", "H -2.162 2.243 -1.194", "H -0.120 -2.741 -0.749", "H 0.766 -1.879 -2.837", "H -1.598 -2.378 -2.639", "H -0.802 -2.225 2.562", "H 0.788 -0.408 2.813", "H -1.459 -0.191 3.706", "H 2.403 2.894 -1.083", "H 2.575 0.473 -1.080", "H 2.839 1.712 0.989"], "the reactants' complex": ["O -0.199 1.577 1.506", "Si 0.723 0.591 0.633", "O 2.250 1.137 0.730", "Si 3.855 0.786 0.610", "O 0.272 0.565 -0.947", "Si 0.427 1.481 -2.320", "O 0.644 -0.943 1.160", "Si 0.926 -2.546 0.911", "F -2.662 1.307 1.402", "O -2.901 -1.280 1.271", "O -1.934 -1.337 -1.320", "O -3.214 1.330 -1.203", "H -1.218 1.475 1.473", "H 4.558 1.387 1.767", "H 4.385 1.357 -0.650", "H 4.046 -0.685 0.611", "H 1.850 1.504 -2.736", "H -0.036 2.865 -2.064", "H -0.400 0.846 -3.368", "H 2.082 -2.966 1.737", "H 1.221 -2.795 -0.520", "H -0.279 -3.303 1.318", "H -2.303 -1.671 1.925", "H -2.816 -0.293 1.393", "H -1.114 -0.817 -1.254", "H -2.253 -1.400 -0.387", "H -3.025 1.382 -0.233", "H -2.883 0.444 -1.444"], "saddle 1": ["O 2.121 -1.520 -0.178", "Si 0.581 -1.531 0.423", "O -0.614 -2.160 -0.515", "Si -1.459 -1.751 -1.866", "O 0.816 -2.839 1.453", "Si 0.274 -3.207 2.951", "O 0.102 -0.440 1.561", "Si -0.672 1.012 1.605", "F 0.388 0.142 -0.872", "O 2.413 1.987 -0.878", "O 0.685 4.181 -1.442", "O -0.921 2.072 -2.139", "H 2.255 -0.863 -0.875", "H -2.310 -2.925 -2.185", "H -0.573 -1.492 -3.025", "H -2.346 -0.588 -1.634", "H 0.601 -4.629 3.219", "H 0.925 -2.371 3.993", "H -1.199 -3.030 3.061", "H -1.100 1.202 3.014", "H -1.879 1.017 0.746", "H 0.217 2.135 1.237", "H 1.933 2.827 -1.038", "H 1.695 1.318 -0.849", "H 0.366 4.571 -0.615", "H 0.018 3.486 -1.671", "H -0.485 1.321 -1.666", "H -1.833 2.076 -1.813"], "intermediate 1": ["O 1.412 0.950 0.527", "Si 0.480 -0.021 -0.492", "O 0.795 -0.141 -2.131", "Si 1.710 -1.136 -3.063", "O -0.726 -0.969 0.166", "Si -0.743 -2.479 0.816", "O -0.649 1.298 -0.779", "Si -1.146 1.961 -2.191", "F 1.647 -1.285 -0.184", "O -2.107 1.808 1.452", "O 1.623 -0.070 3.068", "O -1.149 0.228 3.558", "H 1.053 1.846 0.607", "H 1.318 -2.558 -2.898", "H 3.158 -0.992 -2.771", "H 1.473 -0.741 -4.473", "H -2.134 -2.738 1.265", "H -0.377 -3.509 -0.189", "H 0.159 -2.606 1.987", "H -1.814 0.980 -3.086", "H -0.042 2.612 -2.942", "H -2.141 3.012 -1.846", "H -1.990 2.749 1.648", "H -1.578 1.650 0.629", "H 1.789 -1.020 2.968", "H 1.621 0.280 2.144", "H -1.457 0.781 2.805", "H -0.186 0.111 3.405"], "saddle 2": ["O 1.451 0.181 -1.640", "Si 1.377 -0.900 -0.426", "O 1.937 -0.515 1.056", "Si 3.079 0.258 1.947", "O 0.226 -2.047 -0.444", "Si -0.785 -3.031 0.395", "O -0.454 0.470 0.276", "Si -0.767 0.599 1.854", "F 2.642 -1.828 -0.949", "O -2.308 -0.078 -1.499", "O -2.116 2.183 -2.997", "O 0.076 2.532 -1.252", "H 0.951 1.029 -1.578", "H 2.770 0.036 3.377", "H 3.067 1.710 1.649", "H 4.424 -0.290 1.638", "H -2.077 -2.359 0.661", "H -0.162 -3.430 1.680", "H -1.027 -4.236 -0.434", "H -0.723 -0.708 2.576", "H -2.131 1.163 2.096", "H 0.189 1.501 2.568", "H -1.989 -0.835 -2.011", "H -1.600 0.084 -0.797", "H -2.890 2.735 -2.808", "H -2.268 1.343 -2.488", "H -0.229 1.877 -0.558", "H -0.665 2.556 -1.896"], "the products' complex": ["O -0.186 -0.792 0.891", "Si -1.647 -0.578 0.329", "O -1.923 -1.286 -1.113", "Si -1.262 -1.986 -2.448", "O -2.101 0.983 0.219", "Si -1.633 2.557 0.328", "O 1.844 0.243 -0.306", "Si 1.577 0.969 -1.761", "F -2.752 -1.244 1.313", "O 0.316 0.422 3.227", "O 0.833 -3.283 0.658", "O 2.566 1.621 2.051", "H 1.045 -0.184 0.163", "H 0.215 -2.022 -2.330", "H -1.785 -3.367 -2.575", "H -1.643 -1.198 -3.643", "H -2.021 3.255 -0.920", "H -2.316 3.187 1.482", "H -0.165 2.647 0.510", "H 2.259 0.225 -2.851", "H 2.110 2.354 -1.728", "H 0.120 1.014 -2.053", "H 0.117 -0.081 2.388", "H 0.493 -0.258 3.894", "H 1.229 -3.292 -0.225", "H 0.460 -2.367 0.752", "H 1.821 1.253 2.577", "H 2.429 1.208 1.172"]}, "run_times": ["search by a learned potential (OrbMol-v2) plus a model of solvation (28 atoms): 718 s on 32 vCPUs (Intel Xeon).", "convergence of saddles, with the descents to their ends, by B3LYP-D4 in C-PCM water, in PySCF, 2 runs (28 atoms): 1,078 to 1,433 s each on 16 vCPUs (AMD EPYC).", "relaxation of the lowest candidates by B3LYP-D4 in C-PCM water, in PySCF, 3 runs (28 atoms): 599 to 808 s each on 16 vCPUs (AMD EPYC).", "vibrations by B3LYP-D4 in C-PCM water, in PySCF, 5 runs (28 atoms): 506 to 726 s each on 32 vCPUs (AMD EPYC, Intel Xeon).", "search by a learned potential (OrbMol-v2) plus a model of solvation, 3 runs (10 to 18 atoms): 109 to 213 s each on 16 vCPUs (AMD EPYC, Intel Xeon).", "relaxation of the lowest candidates by B3LYP-D4 in C-PCM water, in PySCF (18 atoms): 395 s on 8 vCPUs (AMD EPYC).", "vibrations by B3LYP-D4 in C-PCM water, in PySCF, 2 runs (14 to 18 atoms): 130 to 315 s each on 16 vCPUs (AMD EPYC).", "relaxation of the lowest candidates by B3LYP-D4 in C-PCM water, in PySCF, 4 runs (2 to 14 atoms): 12 to 327 s each on 4 vCPUs (AMD EPYC, Intel Xeon).", "vibrations by B3LYP-D4 in C-PCM water, in PySCF, 3 runs (2 to 10 atoms): 7 to 75 s each on 4 vCPUs (AMD EPYC, Intel Xeon).", "search by a learned potential (OrbMol-v2) plus a model of solvation, 2 runs (2 to 6 atoms): 11 to 18 s each on 4 vCPUs (AMD EPYC).", "def2-TZVPD single points in PySCF, in four functionals in SMD water, and in ωB97M-V also in C-PCM and a vacuum, 5 runs (28 atoms): 461 to 584 s each on 8 vCPUs (AMD EPYC).", "def2-TZVPD single points in PySCF, in four functionals in SMD water, and in ωB97M-V also in C-PCM and a vacuum, 5 runs (2 to 18 atoms): 11 to 286 s each on 4 vCPUs (AMD EPYC, Intel Xeon)."]}